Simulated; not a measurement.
{"formula": "Ca2CuAu", "space_group": "Amm2", "property": "Bader charges", "method": {"name": "r²SCAN, with Bader's analysis of the density", "program": "our DFT code", "known_error": "In our tests on over 100 crystals, our DFT code's and VASP's mean charges of an element differed by 0.01 e in the median, and by about 0.3 e at most, in perchlorates, where our DFT code's match a calculation with all the electrons."}, "notes": ["A Bader charge is not an oxidation state: in a salt it's usually smaller, and in an alloy it also counts how the atoms share the space.", "Our own script averages the atoms' charges, and gives any maximum of the density on a bond between two like atoms of a non-metal or metalloid to those atoms.", "Electrons between the atoms, as in an electride, count as an atom's unless the density has a maximum there.", "The values leave out spin–orbit coupling."], "values": {"mean_charges_e": {"Ca": 1.35, "Cu": -1.04, "Au": -1.67}, "mean_basin_volumes_Å3": {"Ca": 15.6, "Cu": 29.6, "Au": 37.2}}, "structure": {"cell": {"a": 4.386, "b": 4.126, "c": 10.823}, "sites": [["Ca", "2a", 0, 0, 0], ["Ca", "2b", 0.5, 0, 0.2843], ["Cu", "2a", 0, 0, 0.7076], ["Au", "2b", 0.5, 0, 0.5744]], "relaxed_in": "r²SCAN", "starting_structure": "a calculated one from the Open Quantum Materials Database"}, "ground_state": {"method": "r²SCAN", "program": "our DFT code", "energy_above_hull_meV_per_atom": 20, "magnetic_order": "none"}, "run_times": {"this_property": ["Our DFT code, r²SCAN single point with Bader charges (4 atoms, 2,112 k-points): 46 s on 4 vCPUs (AMD EPYC)."]}}